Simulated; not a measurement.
{"material": "amorphous SiO₂/largely crystalline HfO₂ with an oxide layer of 75% Ge and 25% Al", "family": "dipole layers between amorphous silica and largely crystalline hafnia", "design": {"dopant": "Ge", "codopant": "Al", "share": 25}, "added_cations_1e14_per_cm2": {"Al": 1.81, "Ge": 5.44}, "method": "Learned potentials made this structure. NEP89 quenched the two films, and PET-MAD relaxed them, and then, with every mass set to 25 u, melted the middle of the stack at 5000 K, held it at 3200 K for 4.5 ps, cooled it to 1400 K in 9 ps and then to 100 K, and relaxed it. r²SCAN at 500 eV (PAW, Γ point, dipole correction) then relaxed it for up to 12 steps, towards 0.12 eV/Å. Atoms tagged 0 stayed where the potentials put them, and those tagged 2 moved as one body. The undoped stacks' and crystalline oxides' values were calculated beforehand in the DFT code, with the same PAW files. A threshold shift is the vacuum step of a blank, which is the same stack with a layer of HfO₂, less this stack's.", "check_against_measurements": "This method missed its check: for six elements, differences between mean shifts were 0.32 V off, where 0.25 was allowed and predicting no change gives 0.44. That supports a large change's direction, and not its size. The other quantities are unchecked. Measured with Al alone, in other stacks: +40 mV for each 10¹⁴/cm² (Suarez-Segovia et al., IEEE Electron Device Letters), and +0.12 V for 0.56 nm of its oxide (Zheng et al., IEEE Transactions on Electron Devices, 2022). No measured shift was compared for Ge.", "limits": "There is no silicon channel, gate metal or fixed charge, and the layer was put at the interface by hand. The potentials have no explicit long-range electrostatics. PET-MAD's energies favour large dipoles more than r²SCAN's do, so it probably exaggerates differences between layers. The slab's free faces can set its gap. The melt's height is fixed by an assumed volume for each oxide, which the added thickness mostly repeats.", "note": "This is one small glass. Its step scatters from glass to glass by 0.6 to 1.2 V, depending on the layer, so only the mean of many is a prediction. A state's shares are as the DFT code divides it among the atoms, and another division would give other shares.", "zero_of_the_shifts": "The blank only adds HfO₂ to HfO₂, which should shift nothing, yet its vacuum step lies 0.26 ± 0.05 V from that of the stack with no layer, for an unknown cause. So the zero of these shifts is unsure by about that much, and those from the blank were mostly more negative than the measured ones.", "threshold_shift_of_all_cells_V": {"mean": 0.017, "standard_error": 0.077, "cells": 126, "mean_from_the_stack_with_no_layer": 0.277}, "r2SCAN": {"vacuum_step_hafnia_less_silica_eV": -2.639, "slab_gap_eV": 3.536, "highest_filled_state_shares": {"O": 0.96, "Si": 0.03, "Hf": 0.0, "Ge": 0.0, "Al": 0.01}, "lowest_empty_state_shares": {"O": 0.47, "Si": 0.0, "Hf": 0.49, "Ge": 0.04, "Al": 0.0}, "threshold_shift_V": 1.016, "largest_force_left_eV_per_angstrom": 0.111, "dopants": {"Al": {"effective_coordination_number": 3.77, "oxygen_bond_angstrom": 1.749, "share_of_its_oxygens_on_Si": 1.0, "share_of_its_oxygens_on_Hf": 0.12}, "Ge": {"effective_coordination_number": 3.97, "oxygen_bond_angstrom": 1.752, "share_of_its_oxygens_on_Si": 0.48, "share_of_its_oxygens_on_Hf": 0.43}}, "Si_O_Si_bridges": 38, "oxygens_on_one_Si": 21, "O_O_bonds": 0}, "structure_from_the_learned_potentials": {"cell_angstrom": [10.5, 10.5, 29.0], "elements": "O Si O Si O O O Si Si Si Si O O O O O O O Si O O O O O O O O Si Si O O O Si Si Si Si O O O O O Si O Si Si O O Si O O O Si Si Si O O Si O O O O O O O O O O Si Si O O Si O O O O Hf O Hf O Hf O O O O O O O Hf O O O O Hf O Hf Hf Hf Hf Hf O O O O O O O O Hf Hf O O O O O O O O Hf Hf O O Hf O Hf O O Hf O Hf O Hf O O Hf O Hf O Hf Hf O Hf O O Ge Ge Ge O O O O O O Al Ge O O O O O Ge Al O Ge O O O", "tags": "11100011011101111000110011011101001011001111000111100000000100000100000112211211111112122112122122112222121111211122211212222222211211212212112211111111111111111111111", "positions_angstrom": [[0.16, 3.888, 17.527], [3.117, 1.924, 12.189], [7.392, 2.551, 10.187], [8.991, 2.382, 6.406], [5.299, 9.043, 7.305], [9.316, 6.219, 5.32], [2.102, 0.847, 12.851], [8.761, 0.393, 13.198], [4.609, 7.704, 7.888], [2.04, 6.593, 15.247], [8.329, 3.022, 11.441], [1.542, 0.017, 10.277], [9.418, 9.768, 7.668], [10.174, 10.437, 12.353], [9.906, 3.443, 11.099], [3.678, 2.994, 15.28], [4.241, 5.121, 9.719], [3.86, 3.095, 8.194], [1.38, 1.75, 6.765], [6.755, 5.609, 5.313], [2.227, 4.967, 15.446], [4.914, 7.558, 9.484], [10.026, 8.776, 5.319], [5.055, 3.831, 6.054], [7.582, 4.286, 12.164], [9.028, 0.699, 9.797], [8.08, 2.36, 7.76], [5.465, 6.126, 10.072], [9.275, 4.144, 16.682], [0.832, 5.747, 11.622], [10.437, 7.407, 7.518], [8.299, 1.741, 12.472], [5.292, 5.45, 5.986], [2.692, 6.386, 6.337], [2.62, 0.862, 9.475], [8.342, 5.941, 8.946], [5.602, 6.178, 11.679], [9.706, 5.484, 9.641], [0.071, 2.704, 6.679], [8.96, 0.892, 5.702], [1.716, 4.265, 9.642], [1.173, 10.065, 13.128], [9.399, 5.175, 15.433], [0.356, 4.698, 10.494], [9.948, 10.167, 6.17], [8.339, 5.241, 7.505], [8.464, 3.611, 5.487], [7.776, 1.401, 9.06], [7.585, 6.632, 13.329], [0.833, 9.953, 14.719], [4.56, 1.69, 12.937], [4.161, 2.634, 6.672], [5.199, 0.071, 7.82], [8.218, 5.172, 5.886], [0.951, 0.298, 6.167], [2.693, 2.35, 6.0], [10.4, 7.28, 5.887], [2.547, 5.174, 7.43], [3.906, 0.121, 8.799], [10.212, 8.651, 9.953], [8.208, 7.57, 8.787], [5.4, 6.366, 7.353], [3.919, 6.022, 5.303], [6.625, 0.3, 8.528], [1.715, 1.569, 8.329], [3.282, 1.841, 10.602], [4.995, 1.237, 6.694], [9.597, 8.398, 8.518], [3.162, 4.442, 8.758], [3.12, 7.67, 7.231], [1.366, 6.71, 5.486], [6.609, 5.446, 12.742], [8.306, 2.279, 19.326], [1.852, 9.692, 23.693], [1.853, 6.194, 23.697], [8.453, 2.826, 16.295], [2.137, 3.317, 16.75], [1.85, 2.691, 23.693], [6.844, 0.943, 19.451], [0.642, 5.774, 19.951], [3.631, 1.516, 19.749], [3.333, 9.993, 19.198], [8.465, 4.951, 17.845], [6.362, 0.983, 17.558], [7.796, 9.564, 13.137], [4.257, 4.444, 21.683], [3.048, 1.681, 17.73], [9.507, 4.449, 21.682], [3.003, 7.942, 23.269], [3.253, 7.538, 15.783], [9.608, 7.707, 18.435], [9.51, 7.942, 21.684], [2.744, 7.24, 19.242], [2.999, 0.942, 23.266], [6.778, 0.944, 21.88], [3.218, 10.232, 17.123], [0.417, 9.692, 22.164], [5.668, 6.193, 22.168], [4.586, 8.208, 19.414], [1.026, 8.173, 18.655], [9.504, 0.948, 21.681], [1.532, 4.444, 21.879], [9.543, 9.696, 23.632], [9.541, 2.696, 23.633], [6.075, 3.75, 17.614], [9.545, 6.194, 23.639], [5.552, 4.858, 13.821], [9.04, 0.687, 14.751], [3.611, 4.528, 13.878], [9.636, 4.46, 19.551], [6.782, 4.445, 21.878], [1.011, 2.056, 15.664], [0.897, 6.877, 16.616], [5.682, 9.797, 20.137], [4.253, 0.943, 21.683], [7.104, 6.193, 23.696], [4.294, 9.694, 23.641], [5.442, 2.338, 20.024], [2.905, 5.1, 19.855], [8.249, 0.944, 23.265], [0.488, 9.684, 19.983], [4.294, 6.191, 23.637], [8.253, 7.943, 23.267], [1.537, 7.943, 21.877], [3.0, 4.441, 23.267], [7.101, 2.696, 23.694], [6.784, 7.942, 21.879], [5.664, 2.695, 22.167], [7.103, 9.692, 23.694], [9.889, 0.906, 19.382], [5.869, 8.406, 14.792], [5.665, 9.692, 22.168], [0.156, 2.709, 20.064], [1.506, 9.386, 17.221], [0.414, 2.694, 22.164], [6.921, 5.561, 9.637], [8.251, 4.444, 23.267], [1.528, 0.943, 21.877], [6.481, 5.536, 18.438], [0.416, 6.194, 22.168], [2.683, 3.081, 20.142], [8.269, 7.945, 19.778], [4.259, 7.949, 21.686], [4.291, 2.693, 23.636], [9.93, 6.832, 15.598], [6.761, 2.46, 16.678], [10.481, 0.674, 15.75], [4.704, 8.815, 17.415], [8.319, 10.047, 19.652], [6.555, 7.674, 18.824], [0.642, 6.96, 14.277], [2.819, 6.377, 13.594], [5.71, 6.238, 16.713], [1.431, 6.975, 12.62], [4.988, 7.66, 16.1], [2.973, 4.606, 18.043], [8.022, 5.876, 19.987], [10.022, 0.591, 17.438], [1.623, 8.684, 12.485], [2.706, 3.451, 12.551], [7.474, 8.163, 14.149], [10.348, 10.292, 10.444], [3.958, 0.155, 15.328], [4.629, 1.586, 14.678], [8.691, 8.034, 15.457], [4.949, 5.998, 19.837], [6.252, 2.048, 15.057]]}, "structure_after_r2SCAN": {"cell_angstrom": [10.5, 10.5, 29.0], "elements": "O Si O Si O O O Si Si Si Si O O O O O O O Si O O O O O O O O Si Si O O O Si Si Si Si O O O O O Si O Si Si O O Si O O O Si Si Si O O Si O O O O O O O O O O Si Si O O Si O O O O Hf O Hf O Hf O O O O O O O Hf O O O O Hf O Hf Hf Hf Hf Hf O O O O O O O O Hf Hf O O O O O O O O Hf Hf O O Hf O Hf O O Hf O Hf O Hf O O Hf O Hf O Hf Hf O Hf O O Ge Ge Ge O O O O O O Al Ge O O O O O Ge Al O Ge O O O", "tags": "11100011011101111000110011011101001011001111000111100000000100000100000112211211111112122112122122112222121111211122211212222222211211212212112211111111111111111111111", "positions_angstrom": [[0.407, 3.88, 17.529], [3.264, 1.926, 12.172], [7.43, 2.538, 10.208], [8.991, 2.382, 6.406], [5.299, 9.043, 7.305], [9.316, 6.219, 5.32], [2.249, 0.87, 12.867], [8.91, 0.426, 13.213], [4.609, 7.704, 7.888], [2.243, 6.594, 15.21], [8.402, 3.018, 11.433], [1.573, 0.035, 10.291], [9.418, 9.768, 7.668], [10.306, 10.463, 12.357], [9.969, 3.449, 11.095], [3.909, 2.994, 15.25], [4.241, 5.114, 9.729], [3.86, 3.095, 8.194], [1.38, 1.75, 6.765], [6.755, 5.609, 5.313], [2.466, 4.975, 15.454], [4.914, 7.545, 9.489], [10.026, 8.776, 5.319], [5.055, 3.831, 6.054], [7.664, 4.292, 12.142], [9.047, 0.697, 9.8], [8.08, 2.36, 7.76], [5.473, 6.111, 10.07], [9.519, 4.126, 16.685], [0.897, 5.773, 11.604], [10.437, 7.407, 7.518], [8.416, 1.762, 12.495], [5.292, 5.45, 5.986], [2.692, 6.386, 6.337], [2.638, 0.88, 9.47], [8.342, 5.941, 8.946], [5.636, 6.139, 11.687], [9.705, 5.499, 9.662], [0.071, 2.704, 6.679], [8.96, 0.892, 5.702], [1.728, 4.259, 9.64], [1.317, 10.08, 13.097], [9.614, 5.172, 15.451], [0.384, 4.721, 10.488], [9.948, 10.167, 6.17], [8.339, 5.241, 7.505], [8.464, 3.611, 5.487], [7.787, 1.394, 9.059], [7.742, 6.671, 13.218], [1.016, 9.959, 14.702], [4.726, 1.666, 12.891], [4.161, 2.634, 6.672], [5.199, 0.071, 7.82], [8.218, 5.172, 5.886], [0.951, 0.298, 6.167], [2.693, 2.35, 6.0], [10.4, 7.28, 5.887], [2.547, 5.174, 7.43], [3.906, 0.121, 8.799], [10.23, 8.662, 9.946], [8.208, 7.57, 8.787], [5.4, 6.366, 7.353], [3.919, 6.022, 5.303], [6.625, 0.3, 8.528], [1.715, 1.569, 8.329], [3.344, 1.847, 10.582], [4.995, 1.237, 6.694], [9.597, 8.398, 8.518], [3.162, 4.442, 8.758], [3.12, 7.67, 7.231], [1.366, 6.71, 5.486], [6.728, 5.472, 12.717], [8.583, 2.213, 19.35], [2.139, 9.62, 23.697], [2.14, 6.123, 23.701], [8.699, 2.807, 16.294], [2.4, 3.29, 16.722], [2.137, 2.62, 23.697], [7.13, 0.881, 19.432], [0.927, 5.703, 19.963], [3.917, 1.478, 19.741], [3.632, 9.958, 19.19], [8.71, 4.904, 17.866], [6.654, 0.944, 17.54], [7.948, 9.6, 13.152], [4.544, 4.373, 21.687], [3.302, 1.655, 17.731], [9.794, 4.378, 21.686], [3.29, 7.871, 23.272], [3.482, 7.516, 15.742], [9.88, 7.643, 18.453], [9.797, 7.87, 21.688], [3.021, 7.197, 19.24], [3.286, 0.871, 23.27], [7.065, 0.873, 21.884], [3.483, 10.202, 17.12], [0.704, 9.621, 22.168], [5.955, 6.122, 22.172], [4.876, 8.16, 19.395], [1.302, 8.114, 18.642], [9.791, 0.877, 21.685], [1.819, 4.373, 21.883], [9.83, 9.625, 23.636], [9.828, 2.625, 23.637], [6.324, 3.704, 17.591], [9.832, 6.122, 23.643], [5.74, 4.914, 13.877], [9.231, 0.709, 14.761], [3.802, 4.55, 13.858], [9.914, 4.392, 19.549], [7.069, 4.374, 21.881], [1.222, 2.067, 15.661], [1.121, 6.883, 16.592], [5.974, 9.728, 20.141], [4.54, 0.872, 21.687], [7.391, 6.122, 23.7], [4.581, 9.623, 23.645], [5.735, 2.27, 20.028], [3.186, 5.056, 19.858], [8.536, 0.873, 23.269], [0.778, 9.63, 19.982], [4.581, 6.12, 23.64], [8.54, 7.872, 23.271], [1.824, 7.872, 21.881], [3.287, 4.37, 23.271], [7.388, 2.624, 23.698], [7.071, 7.871, 21.883], [5.951, 2.624, 22.171], [7.39, 9.621, 23.698], [10.174, 0.84, 19.382], [6.073, 8.37, 14.781], [5.952, 9.621, 22.172], [0.442, 2.637, 20.06], [1.777, 9.355, 17.235], [0.701, 2.623, 22.168], [6.924, 5.553, 9.634], [8.538, 4.373, 23.271], [1.815, 0.872, 21.88], [6.751, 5.485, 18.43], [0.703, 6.123, 22.171], [2.966, 3.024, 20.167], [8.543, 7.881, 19.795], [4.546, 7.878, 21.69], [4.578, 2.622, 23.64], [10.138, 6.833, 15.591], [7.009, 2.422, 16.639], [10.689, 0.683, 15.731], [4.953, 8.762, 17.398], [8.604, 9.986, 19.655], [6.839, 7.618, 18.824], [0.824, 6.945, 14.264], [2.972, 6.377, 13.552], [5.933, 6.207, 16.742], [1.567, 6.98, 12.586], [5.209, 7.606, 16.078], [3.225, 4.541, 18.063], [8.303, 5.823, 20.011], [10.288, 0.568, 17.433], [1.754, 8.692, 12.462], [2.898, 3.46, 12.555], [7.665, 8.161, 14.106], [10.381, 10.301, 10.434], [4.176, 0.166, 15.321], [4.841, 1.582, 14.631], [8.878, 8.008, 15.414], [5.225, 5.937, 19.841], [6.471, 2.015, 15.026]]}, "run_times": ["melt and quench of 2 cells with the learned potential PET-MAD, 64 runs (167 atoms): 1,915 to 5,042 s each on 4 vCPUs (AMD EPYC, Intel Xeon).", "r²SCAN relaxation, 128 runs (167 atoms): 102 to 1,306 s each on 16 vCPUs (AMD EPYC, Intel Xeon).", "HSE06 single point, 4 runs (167 atoms): 376 to 426 s each on 16 vCPUs (AMD EPYC)."]}